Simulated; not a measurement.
{"formula": "Ba8Pd2PtIn", "space_group": "P2/m", "property": "electric field gradients and quadrupole couplings", "method": {"name": "r²SCAN", "program": "our DFT code", "known_error": "These runs use's own PAW data, which differ from the ground state's."}, "notes": ["The gradients are for atoms at rest. Vzz is the tensor's principal value of largest size. A coupling is the size of eQVzz/h, for the isotope's tabulated quadrupole moment Q (Stone, IAEA, INDC(NDS)-0833, 2021). A site's number counts its element's sites in the structure's order.", "Spin–orbit coupling is left out, which can move the gradients at and beside Pt and In. In our tests it moved some heavy elements' by next to nothing, and Bi's in Bi₂Se₃ by over half.", "At Ba1, Ba2, Ba3, Pd and In, a coarser mesh of k-points may change the gradient by up to a quarter, or by 0.04 × 10²¹ V/m² where it is small.", "We haven't compared a gradient at Pt with measurement, so the known error doesn't cover it."], "caution": "Some of these results are doubtful; see the notes after them.", "values": {"sites": {"Ba1": {"Vzz_1e21_V_per_m2": 5.99, "asymmetry": 0.77, "isotope": "137Ba", "quadrupole_coupling_size_MHz": 34.2, "highest_NQR_line_MHz": 18.7}, "Ba2": {"Vzz_1e21_V_per_m2": 9.02, "asymmetry": 0.01, "isotope": "137Ba", "quadrupole_coupling_size_MHz": 51.5, "highest_NQR_line_MHz": 25.7}, "Ba3": {"Vzz_1e21_V_per_m2": 6.37, "asymmetry": 0.92, "isotope": "137Ba", "quadrupole_coupling_size_MHz": 36.4, "highest_NQR_line_MHz": 20.6}, "Pd": {"Vzz_1e21_V_per_m2": -3.2, "asymmetry": 0.27, "isotope": "105Pd", "quadrupole_coupling_size_MHz": 51.1, "highest_NQR_line_MHz": 15.1}, "Pt": {"Vzz_1e21_V_per_m2": -10.5, "asymmetry": 0.2, "Vzz_axis": "towards a neighbouring Ba"}, "In": {"Vzz_1e21_V_per_m2": 8.42, "asymmetry": 0.84, "isotope": "115In", "quadrupole_coupling_size_MHz": 157, "highest_NQR_line_MHz": 24.6}}}, "structure": {"cell": {"a": 7.646, "b": 9.844, "c": 7.69, "beta": 91.43}, "sites": [["Ba", "2m", 0.2116, 0, 0.8061], ["Ba", "2n", 0.1952, 0.5, 0.8265], ["Ba", "4o", 0.2872, 0.2253, 0.307], ["Pd", "2i", 0, 0.2438, 0], ["Pt", "1g", 0.5, 0, 0.5], ["In", "1h", 0.5, 0.5, 0.5]], "relaxed_in": "r²SCAN", "starting_structure": "a calculated one from the Alexandria database"}, "ground_state": {"method": "r²SCAN", "program": "our DFT code", "energy_above_hull_meV_per_atom": 69, "magnetic_order": "none"}, "notes_on_the_results": {"notes": ["By Löwdin's projections in our DFT code, Pt's d orbitals hold 9.20 electrons, and dxy + dx²−y² − (dxz + dyz)/2 − dz² is −0.01, with z along the axis of Vzz. These counts move charge from anions to cations, so they compare only between sites with like neighbours, and to about 0.03 electron. A positive imbalance makes Vzz more positive, but uneven p orbitals, which aren't counted, often outweigh it.", "The gradient at Pd and Pt is what is left of large parts that cancel. In our repeats of gradients over 0.3 × 10²¹ V/m² that passed our other checks, our DFT code's and VASP's sizes differed by over a quarter at 3 of 36 sites of Pd.", "Where the asymmetry is near 1, Vzz's sign and axis say little."]}, "run_times": {"this_property": ["Our DFT code, r²SCAN single point with electric field gradients (12 atoms, 350 k-points): 3.7 min on 4 vCPUs (Intel Xeon).", "Our DFT code, r²SCAN single point with electric field gradients on a coarser k-mesh as a check (12 atoms, 150 k-points): 69 s on 4 vCPUs (Intel Xeon).", "Our DFT code, r²SCAN single point (12 atoms, 150 k-points): 34 s on 16 vCPUs (AMD EPYC).", "Together these used 28 vCPU-minutes."]}}